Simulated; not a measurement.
{"formula": "Ba2PtGaN", "space_group": "P2_1/m", "property": "optical response and colour of a metal", "method": {"name": "r²SCAN+rVV10", "program": "dft", "known_error": "In our tests on 21 metals, its reflectance near 633 nm missed the measured one by 4 percentage points in the median, but by 19 to 28 in copper, TiN and AuAl₂, and in an earlier test by 38 in VN."}, "notes": ["The spectrum is that of independent particles, without local fields or spin–orbit coupling. The free electrons' damping isn't calculated, but taken as 0.1 eV. The transitions between bands are smeared by 0.1 eV, and their lifetimes, which would smooth peaks and dips, are left out.", "A reflectance is a flat surface's at normal incidence, and the colour is that of its mirror reflection in daylight. They and ε are means over polarisations. The film is free-standing and has that mean ε, and the sunlight is AM1.5G. The sphere is far smaller than the wavelength, and a value for a range is a mean over photon energy. The dip is the lowest clear local minimum from 390 to 750 nm, and its place is only rough.", "The lowest plasmon is taken as the first energy at which ε₁ rises through zero with an ε₂ under 2, or under 5 if that zero is sharp. The strongest peak of energy loss can lie far higher. Over 8 eV ε₁ often grazes zero, so the plasmon can be many eV wide, and another zero could have counted. Its energy hasn't been tested against measurement."], "caution": "The crystal's structure or ground state is in some doubt; see the notes after the results.", "structure": {"cell": {"a": 6.402, "b": 4.613, "c": 8.341, "beta": 107.7}, "sites": [["Ba", "2e", 0.1006, 0.25, 0.3533], ["Ba", "2e", 0.2475, 0.25, 0.9791], ["Pt", "2e", 0.6135, 0.25, 0.3652], ["Ga", "2e", 0.5387, 0.25, 0.6808], ["N", "2e", 0.8261, 0.25, 0.8428]], "relaxed_in": "r²SCAN+rVV10", "starting_structure": "a calculated one from the Alexandria database"}, "values": {"unscreened_plasma_energy_of_free_electrons_eV": 2.54, "least_unscreened_plasma_energy_over_polarisations_eV": 0.93, "polarisation_of_plasmon_and_onset": "in the direction in which the crystal conducts best", "lowest_plasmon_eV": 10.5, "interband_onset_eV": null, "reflectance_percent": {"450 nm": 40, "550 nm": 36, "633 nm": 30, "650 nm": 28}, "permittivity_at_633_nm": {"ε1": 10, "ε2": 5.0}, "dip_in_reflectance": {"wavelength_nm": 680, "reflectance_percent": 27}, "interband_ε2": {"0.5 eV": 14, "0.75 eV": 9.2, "1 eV": 7.8, "1.25 eV": 6.6, "1.5 eV": 5.2, "2 eV": 5.3, "3 eV": 13, "5 eV": 5.7}, "colour_CIELAB": {"L*": 66, "a*": -3, "b*": -6, "C*": 7}, "sunlight_absorbed_by_an_opaque_piece_percent": 59, "daylight_through_a_10_nm_film_percent": 41, "width_of_hyperbolic_range_eV": 1.15, "absorption_of_a_small_sphere_in_water_um2_per_um3": {"400 to 700 nm": 11, "700 to 1350 nm": 9.6}, "mean_interband_ε2_from_800_to_2500_nm": 8.0}, "ground_state": {"method": "r²SCAN+rVV10", "program": "dft", "energy_above_hull_meV_per_atom": 22, "magnetic_order": "none"}, "notes_on_the_results": {"notes": ["The free electrons' plasma energy is 2.54 eV (4.1 along b, 1.3 at 9° from a and 0.9 nearly perpendicular to the ab plane). The plasmon is given for light polarised in the direction in which the crystal conducts best. That polarisation's ε₁ first rises through zero at 1.71 eV, but with an ε₂ of 3.2 that is too damped to count as a plasmon. With such a loss a zero counts only if its width is under a fifth of its energy, and this one's width is 0.44 eV. The lowest zero that is sharp, or has little loss, is the plasmon at 10.50 eV.", "Up to 8 eV, the mean ε₂ of the transitions between bands has a local peak of 13 at 2.9 eV. For light polarised in the direction in which the crystal conducts best, the ε₂ of the transitions between bands is already over 1 at 0.3 eV, the lowest energy that is looked at, so no onset is given. A clear window, in which it stays under 1 just above the plasmon, is looked for only where the plasmon lies under 5 eV.", "At 633 nm, by axis, ε is 3.8 + 3.5i along b, 12 + 5.2i at 24° from c and 14 + 6.3i at 42° from a. Depending on the polarisation, the reflectance runs from 18 to 37%, a contrast of 18 points by the unrounded values.", "Between 0.5 and 5 eV, a small sphere of it in water absorbs with its most prominent peak at 1.51 eV, where its cross-section for each volume is 17 μm² per μm³ and ε is −3.1 + 3.7i for the polarisation that absorbs most. By 5 eV that cross-section has risen further, to 60. The sphere's plasmon needs ε₁ near −3.5 and a small ε₂.", "From 0.31 eV to 1.46 eV the crystal is hyperbolic: ε₁ is negative for one polarisation and positive for another, and in both larger in size than ε₂. The loss matters least at 0.79 eV, where ε is −34 + 16i along b and 15 + 6.9i nearly perpendicular to the bc plane. Its lower end is set by the positive ε₁, and just beyond it ε is 8.0 + 8.7i at 31° from c. Its upper end is set by the negative ε₁, and just beyond it ε is −3.8 + 3.8i along b.", "The remaining notes are on the crystal's structure and ground state.", "The crystal's relaxation moved far from the starting structure."]}, "run_times": {"this_property": ["r²SCAN+rVV10 single point with independent-particle optics (10 atoms, 240 k-points, 120-point k-mesh for the optics, 153 bands, k·p interpolation between the k-points): 44 s on 16 vCPUs (AMD EPYC)."]}}